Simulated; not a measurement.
{"formula": "CdZnSeS", "space_group": "R3m", "property": "relaxed structure and formation energy", "method": {"name": "r²SCAN", "program": "dft", "known_error": "On compounds other than oxides and halides in our tests, it missed measured formation enthalpies by 0.06 eV per atom and volumes by 1.6% on average. Its competing phases and elements may have used any of our builds. Put on one zero, their energies agreed within 0.13 meV per atom in nine of ten, but about one magnetic run in fifty ended in another state."}, "notes": ["A learned potential took the relaxation's first steps, and DFT finished it. No distortion of lower symmetry was looked for, except any that an order of spins or orbitals brings, so the crystal may be unstable against one.", "The hull is built from a list of measured and predicted phases of these elements, in the same method. Most of those were relaxed by a learned potential and then loosely by DFT, which in a few left the potential's cell as it was.", "The gap in r²SCAN is typically 20 to 30% too narrow, by our tests."], "values": {"formation_energy_eV_per_atom": -0.787, "energy_above_hull_meV_per_atom": 86, "cohesive_energy_eV_per_atom": 2.79, "band_gap_eV": 1.11, "gap_is_direct": true, "least_direct_gap_eV": 1.11, "density_g_per_cm3": 5.0, "volume_Å3_per_atom": 23.96, "magnetic_order": "none", "dimensions_of_bonding": 3, "is_polar": true, "nearest_neighbours_Å": {"Zn–S": 2.43, "Zn–Se": 2.44, "Cd–S": 2.53}, "neighbours": {"Cd": "1 S at 2.53 Å and 3 Se at 2.59 Å [CdSSe₃ tetrahedron, angles 103 to 116°]", "Zn": "3 S at 2.43 Å and 1 Se at 2.44 Å [ZnS₃Se tetrahedron, angles 106 to 113°]", "Se": "1 Zn at 2.44 Å and 3 Cd at 2.59 Å", "S": "3 Zn at 2.43 Å and 1 Cd at 2.53 Å"}, "shortest_distances_of_other_pairs_Å": {"Cd–Zn": 3.96}, "lowest_mixture_of_other_formulas": [{"formula": "CdSe", "space_group": "P6_3mc", "share_of_atoms": 0.5, "formation_energy_eV_per_atom": -0.765, "structure_is_from": "the Materials Project"}, {"formula": "ZnS", "space_group": "F-43m", "share_of_atoms": 0.5, "formation_energy_eV_per_atom": -0.982, "structure_is_from": "the Materials Project"}], "energy_above_that_mixture_meV_per_atom": 86}, "measured": ["Measured on Cd0.5Zn0.5S0.5Se0.5 (wurtzite, P63mc): band gap 2.43 eV (film, 300 K, optical transmission).", "Measured on Cd0.5Zn0.5S0.5Se0.5 (wurtzite, P63mc): band gap 2.45 eV (film, 300 K, optical transmission)."], "structure": {"cell": {"a": 4.045, "c": 20.293}, "sites": [["Cd", "3a", 0, 0, 0], ["Zn", "3a", 0, 0, 0.4908], ["Se", "3a", 0, 0, 0.6111], ["S", "3a", 0, 0, 0.1246]], "relaxed_in": "r²SCAN", "before_relaxation": {"source": "a calculated one from the Alexandria database", "space_group": "R3m", "cell": {"a": 4.092, "c": 20.466}, "sites": [["Cd", "3a", 0, 0, 0], ["Zn", "3a", 0, 0, 0.4909], ["Se", "3a", 0, 0, 0.6116], ["S", "3a", 0, 0, 0.1248]]}}, "notes_on_the_results": {"notes": ["Through its 3 Se and 1 S, Cd shares corners with 6 Cd (Cd–Se–Cd 103°) and 6 Zn. Through its 1 Se and 3 S, Zn shares corners with 6 Cd and 6 Zn (Zn–S–Zn 113°).", "The formation energy is relative to hcp Cd, hcp Zn, trigonal Se and orthorhombic S₈.", "Another structure of this formula, one from the Materials Project in space group P3m1, lies 1 meV per atom above the crystal, which counts as a tie, and has nearly the same volume.", "No moments survive from a start with parallel spins.", "The band gap is direct, at Γ."]}, "run_times": {"relaxation_and_ground_state": ["The learned potential PET-MAD, first guess at the structure, which DFT may not use (4 atoms): 10 s on 4 vCPUs (AMD EPYC).", "r²SCAN single point, 2 runs (4 atoms): 6 s (108 k-points, spin-polarised) and 6 s (500 k-points) on 4 vCPUs (AMD EPYC).", "r²SCAN relaxation (4 atoms, 108 k-points, 4 steps): 6 s on 4 vCPUs (AMD EPYC).", "r²SCAN single point with band energies, 2 runs (4 atoms, 108 k-points): 3 s (bands at 3 k-points) and 6 s (bands at 68 k-points) on 4 vCPUs (AMD EPYC).", "Together these used 2.5 vCPU-minutes."]}}